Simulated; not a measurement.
{"formula": "RbBaZnF6", "space_group": "Imma", "property": "orbital make-up of the electronic states", "method": {"name": "r²SCAN, with Löwdin's projections of the states", "program": "our DFT code", "known_error": "In our tests on 61 crystals, our DFT code and VASP agreed within 0.05 eV on a centre and 1 point on a share nine times in ten, but another choice of orbitals often changes a share by 10 to 60% of itself, and typically moves a centre by 0.1 eV, or by 0.3 for an early metal's d and 0.7 for a metal's p."}, "notes": ["Our DFT code projects the states on free atoms' orbitals, made orthogonal by Löwdin's method, and our own script averages over energy, so counts and shares are approximate.", "A shell's centre is the mean energy of the middle 80% of its filled states, over all its element's atoms, and its marks are the means around their 10% and 90% points. Its count includes its share of the bonds, so a formally empty shell has one too.", "What a shell has below the lowest energy that is counted, as in the 2s bands of N, O and F, is left out, so its count can be short.", "In our tests against measurement (in arXiv:1505.05245 and arXiv:2007.11150), r²SCAN put the d states of Zn and Cd 1.6 to 3.2 eV too high.", "The shares of the highest filled and the lowest empty state are means over any states that are degenerate with them. Those within 0.3 eV can differ, since a flatter band nearby can outweigh that state.", "The rest of the states lies in shells that aren't named, such as most elements' outer s, or in no orbital, as between the atoms. Most metals' empty p shells aren't projected on, so their neighbours' counts and shares take in part of that weight.", "The empty d shell of Ba is projected on for the shares, and not for the counts.", "The d shell of Ba is wide enough to take in part of the neighbours' states, so its weight in the filled states can be too high.", "These states are calculated without spin–orbit coupling, which would split Ba 5p and Rb 4p.", "The remaining notes are on the crystal's structure and ground state.", "By the formula's charges, its anions' p bands have holes, which r²SCAN tends to spread too far. A real crystal would probably trap those, on single anions or between two, and so have a wider gap.", "r²SCAN can choose the wrong magnetic order, or give one to a crystal that really has none."], "structure": {"cell": {"a": 7.884, "b": 8.306, "c": 9.921}, "sites": [["Rb", "4e", 0, 0.25, 0.5833], ["Ba", "4a", 0, 0, 0], ["Zn", "4c", 0.25, 0.25, 0.25], ["F", "4e", 0, 0.25, 0.1769], ["F", "4e", 0, 0.25, 0.8555], ["F", "16j", 0.2041, 0.0907, 0.3783]], "relaxed_in": "r²SCAN", "starting_structure": "a calculated one from the Alexandria database"}, "values": {"filled_shells": {"Rb 4p": {"electrons_per_atom": 6.0, "centre_eV": -7.19, "lower_mark_eV": -7.3, "upper_mark_eV": -7.1}, "Ba 5p": {"electrons_per_atom": 5.9, "centre_eV": -8.66, "lower_mark_eV": -8.8, "upper_mark_eV": -7.1}, "Zn 3d": {"electrons_per_atom": 9.6, "centre_eV": -4.87, "lower_mark_eV": -5.7, "upper_mark_eV": -2.2}, "F 2p": {"electrons_per_atom": 5.7, "centre_eV": -1.65, "lower_mark_eV": -4.0, "upper_mark_eV": -0.5}}, "shares_within_0.3_eV_of_the_valence_band_top_percent": {"F 2p": 91, "Zn 3d": 1, "Ba 5d": 1, "the rest": 7}, "shares_within_0.3_eV_of_the_conduction_band_bottom_percent": {"F 2p": 71, "Zn 3d": 27, "the rest": 1}, "shares_of_the_highest_filled_state_percent": {"F 2p": 92, "the rest": 8}, "shares_of_the_lowest_empty_state_percent": {"F 2p": 70, "Zn 3d": 27, "Ba 5d": 1, "the rest": 1}}, "ground_state": {"method": "r²SCAN", "program": "our DFT code", "energy_above_hull_meV_per_atom": 36, "magnetic_order": "antiferromagnetic"}, "notes_on_the_results": {"notes": ["Energies are from the valence-band top, and states are counted down to −12 eV, or −17 for Rb 4p, Ba 5p and Zn 3d. A shell may have gaps between its marks, so its centre is a mean and needn't be a level. Weight in a distant band can pull a mark far out, and the centre too.", "The highest energy at which Rb 4p holds most of the states is −7.05 eV, and the next band begins 0.70 eV above that. The highest energy at which Ba 5p holds most of the states is −8.35 eV, and the next band begins 1.05 eV above that."]}, "run_times": {"this_property": ["Our DFT code, r²SCAN single point with density of states, 2 runs (18 atoms, 5×5×5 k-mesh, 10×10×10 k-mesh for the density of states, spin-polarised): 3.0 to 3.1 min each on 16 vCPUs (Intel Xeon).", "Of these, the runs added for the analysis of the shells (methods run: r²SCAN) used 48 vCPU-minutes.", "Of these, the runs added for the analysis of the band edges (methods run: r²SCAN) used 50 vCPU-minutes.", "A calculation may also rest on runs that weren't added for it."]}}